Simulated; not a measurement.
{"formula": "LaCmO2Cl2", "space_group": "P4mm", "property": "electric field gradients and quadrupole couplings", "method": {"name": "r²SCAN", "program": "dft", "known_error": "In our tests on 74 crystals, none a known magnet or with a U, 83 quadrupole couplings lay typically 10% from the measured ones, but small ones can be far off, and in four salts with nearly degenerate d orbitals Fe's Mössbauer splittings were mostly 1.6 to 3 times too large."}, "notes": ["The gradients are for atoms at rest. Vzz is the tensor's principal value of largest size. A coupling is the size of eQVzz/h, for the isotope's tabulated quadrupole moment Q (Stone, IAEA, INDC(NDS)-0833, 2021). A site's number counts its element's sites in the structure's order.", "Spin–orbit coupling is left out, which can move the gradients at and beside Cm. In our tests it moved some heavy elements' by next to nothing, and Bi's in Bi₂Se₃ by over half.", "The gradients are those of the magnetic state, whose order, uneven filling of the orbitals or slight distortion can give a site a gradient or an asymmetry that the structure's symmetry forbids. Where it makes a site's atoms differ, the largest is given. An NQR line leaves out the hyperfine field of that order, which would split it.", "The remaining notes are on the crystal's structure and ground state.", "Nearly all the compounds of Cm from which the hull is built are copies of like elements' compounds, so a missing competing phase is likelier than usual.", "The gap in r²SCAN is typically 20 to 30% too narrow, by our tests.", "With spin–orbit coupling a gap in r²SCAN is usually too narrow, so it needn't be nearer the real one than the gap without.", "r²SCAN can choose the wrong magnetic order, or give one to a crystal that really has none."], "caution": "Some of these results are doubtful; see the notes after them.", "structure": {"cell": {"a": 4.056, "c": 6.883}, "sites": [["La", "1a", 0, 0, 0], ["Cm", "1b", 0.5, 0.5, 0.3493], ["O", "2c", 0.5, 0, 0.1802], ["Cl", "1a", 0, 0, 0.5419], ["Cl", "1b", 0.5, 0.5, 0.8026]], "relaxed_in": "r²SCAN", "starting_structure": "a guess, made by putting other elements into another crystal's structure, with its cell estimated from like compounds, by learned potentials and a fit to DFT's volumes"}, "values": {"sites": {"La": {"Vzz_1e21_V_per_m2": 3.69, "asymmetry": 0.0, "isotope": "139La", "quadrupole_coupling_size_MHz": 18.4, "highest_NQR_line_MHz": 3.94}, "Cm": {"Vzz_1e21_V_per_m2": null}, "O": {"Vzz_1e21_V_per_m2": -1.07, "asymmetry": 0.94, "isotope": "17O", "quadrupole_coupling_size_MHz": 0.66, "highest_NQR_line_MHz": 0.176}, "Cl1": {"Vzz_1e21_V_per_m2": -1.3, "asymmetry": 0.0, "Vzz_axis": "along c (towards a neighbouring La)", "isotope": "35Cl", "quadrupole_coupling_size_MHz": 2.56, "highest_NQR_line_MHz": 1.28}, "Cl2": {"Vzz_1e21_V_per_m2": 0.25, "asymmetry": 0.0, "Vzz_axis": "along c (towards a neighbouring Cm)", "isotope": "35Cl", "quadrupole_coupling_size_MHz": 0.502, "highest_NQR_line_MHz": 0.251}}}, "ground_state": {"method": "r²SCAN", "program": "dft", "energy_above_hull_meV_per_atom": 7, "magnetic_order": "antiferromagnetic"}, "notes_on_the_results": {"notes": ["In 10²¹ V/m², Vzz comes out as +27.6 (asymmetry 0.00) at Cm. That isn't given as a value, since the f shell may be partly filled, and this calculation can't be relied on for which of its orbitals are filled.", "By Löwdin's projections, Cl1's p orbital along the axis of Vzz holds 1.82 electrons, and the two across it 1.82 each on average; Cl2's p orbital along the axis of Vzz holds 1.81 electrons, and the two across it 1.83 each on average. These counts move charge from anions to cations, so they compare only between sites with like neighbours, and to about 0.03 electron. In our tests an imbalance of under 0.2 electron followed the gradient poorly.", "Where the asymmetry is near 1, Vzz's sign and axis say little."]}, "run_times": {"this_property": ["r²SCAN single point with electric field gradients (12 atoms, 192 k-points, spin-polarised): 92 s on 4 vCPUs (Intel Xeon).", "r²SCAN single point (12 atoms, 192 k-points, spin-polarised): 2.0 min on 4 vCPUs (Intel Xeon).", "Together these used 14 vCPU-minutes."]}}